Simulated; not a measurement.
{"step": "CCCCC* → CCC* + C2*", "face": "NbSi₂(10-12)", "about": "Part of a survey of atoms and small clusters of C, B, Si and P, some with N or O, which a precursor or co-reactant might leave in the thermal atomic layer deposition of NbSi2 on itself. The slab was cut from the crystal at rev-vdW-DF2's lattice (a = 4.810, c = 6.607 Å), and is 7.6 Å thick, with its lowest 52% of atoms held and Si outermost. In rev-vdW-DF2 it had the lowest surface energy, by only 1 to 3%, of 24 endings of 6 low-index faces that aren't polar, each in its smallest cell, at chemical potentials midway between those of the film's equilibria with its two neighbouring solids. In rev-vdW-DF2's tests of this slab with Cl, CO and an adatom, a finer k-mesh than the energies' moved an energy of adsorption by up to 0.006 eV (0.5%), a wider cell (where the site was the same) by 0.01 eV (1.0%), and more held layers by 0.03 eV (2.5%), where the percentages are of those energies' mean size.", "method": "Plane-wave PAW DFT in our DFT code. rev-vdW-DF2 made the structures and vibrations, from starts that learned potentials proposed, and r²SCAN+rVV10, optB88-vdW and RPBE are single points on those structures. optB88-vdW is close kin to rev-vdW-DF2, so their agreement shows little, and RPBE has no dispersion, so it binds large fragments too weakly. A star marks what is adsorbed. Each fragment is alone in its cell on a clean face, where a film that grows is crowded and rough. Energies are electronic, with no zero-point energy unless they say so. The slab is Nb27Si60, with its lowest 45 atoms held, in a cell of 1.53 nm² by 22.5 Å, with a dipole correction. Its k-mesh is 2×2 shifted for structures and 3×3 shifted for energies, which are extrapolated from a Gaussian smearing of 0.2 eV. Each energy had a search for lower electronic states. rev-vdW-DF2's also tested for a magnet, and the other methods have spin only where it found one. Wavenumbers are with the slab held still, so by the reduced mass the stretch of a bond to one of its atoms is too low, by up to about half where that atom is much the lighter. Reactants and products are each at their lowest found, and apart, from runs that aren't among those timed here. Atoms count as bonded within 1.22 times the sum of their covalent radii plus 0.1 Å, and hollows of different stacking aren't told apart.", "search": "The learned potential PET-MAD began 18 scans and 40 guesses with the bonds half made, and refined the lowest, which it also tried at 24 other places. Another learned potential climbed from 32 copies of the lowest tops. DFT tried 2 of the lowest paths, and a lower one may exist. Moves between sites and conformers are taken to be faster than the step. One calculator jumped between all these structures, which is the likely cause of any warning on its trajectory's energy.", "known_errors": ["Against 15 barriers of small molecules on Ru, Rh, Ir and NiAl, derived from measurements (three are those of functionals that match molecular beams, one of them RPBE), the mean absolute error was 0.41 eV (46% of the mean size) in rev-vdW-DF2, 0.50 (55%) in r²SCAN+rVV10, 0.35 (39%) in optB88-vdW and 0.16 (18%) in RPBE. On average rev-vdW-DF2 put the 7 from the gas 0.56 eV (77%) too low, the 5 splittings on the surface 0.29 eV (31%) too low and the 3 recombinations 0.28 eV (22%) too high. In rev-vdW-DF2, 29 differences between them of over 0.2 eV (0.87 on average) were 58% off, and 86% had the right sign. So rev-vdW-DF2 missed our pass mark (0.2 eV and 25%, with differences under 50% off and 85% right in sign). RPBE met it. Trends between faces are barely tested. No measured case had a halogen, a precursor or a large ligand, or was on Mo or a silicide.", "No measured case had B, Si, P, a bare cluster or a C–C scission, and the error in an energy of formation grows with each atom.", "A random 162 steps were searched again on PET-MAD alone, about three times as hard and from another seed. In rev-vdW-DF2 its top was over 0.1 eV lower (about 14% of a typical barrier) in 24, and that much higher in 11. Only 10 of the lower ones were converged saddles that lead to the products, and those were at most 0.5 eV lower.", "As a test of the program alone, VASP made r²SCAN+rVV10 single points on the same structures for 1099 steps of smaller fragments without spin. Its barriers differed from our DFT code's by a mean 0.004 eV (0.6% of their mean size), and by at most 0.03."], "outcome": "The top is a saddle that was converged on DFT's forces, with a negative curvature along its mode. DFT relaxations from its two sides gave the structures before and after it. Those could stop at 0.05 eV/Å, so either may be a shelf and no true minimum.", "top_above_the_reactants_eV": {"rev-vdW-DF2": 1.0, "r²SCAN+rVV10": 1.12, "optB88-vdW": 0.96, "RPBE": 1.04, "range": "0.16 eV, 16% of their mean size (0.16 eV without RPBE)"}, "reaction_energy_eV": {"rev-vdW-DF2": -0.31, "r²SCAN+rVV10": -0.41, "optB88-vdW": -0.35, "RPBE": -0.3, "range": "0.11 eV, 32% of their mean size (0.10 eV without RPBE)", "signs": "agree"}, "rates": {"about": "By transition-state theory, at kT/h over the highest in free energy of the top and the two sides, with no tunnelling, diffusion or count of equivalent paths. Where two fragments meet, a constant is per site, and is to be multiplied by both coverages. The adsorbate's atoms vibrate harmonically on a rigid slab, with imaginary modes and those under 50 cm⁻¹ raised to that, which understates the entropy of what is loosely bound.", "°C": [200, 300, 400], "forward": {"rev-vdW-DF2_zero_point_change_to_the_top_eV": -0.09, "rev-vdW-DF2_prefactor_over_the_top_at_300_°C_per_s": "9.8e+12", "log10_rate_constant_per_s": {"rev-vdW-DF2": [3.2, 4.9, 6.2], "r²SCAN+rVV10": [1.9, 3.9, 5.3], "optB88-vdW": [3.7, 5.3, 6.5], "RPBE": [2.8, 4.7, 5.9], "range": [1.8, 1.4, 1.2], "range_without_RPBE": [1.8, 1.4, 1.2]}}, "backward": {"rev-vdW-DF2_zero_point_change_to_the_top_eV": -0.03, "rev-vdW-DF2_prefactor_over_the_top_at_300_°C_per_s": "4.7e+12", "log10_rate_constant_per_s": {"rev-vdW-DF2": [-1.0, 1.4, 3.1], "r²SCAN+rVV10": [-3.4, -0.6, 1.4], "optB88-vdW": [-0.9, 1.4, 3.1], "RPBE": [-1.3, 1.2, 2.9], "range": [2.5, 2.0, 1.7], "range_without_RPBE": [2.5, 2.0, 1.7]}}}, "in_rev-vdW-DF2": {"apart": {"CCCCC*": "C to 1 Nb and 2 Si (×2); C to 1 Nb and 1 Si; C to 2 Nb; C to 1 Nb", "C2*": "C to 2 Nb and 1 Si (×2)", "CCC*": "C to 2 Nb and 1 Si; C to 1 Nb; C to 1 Nb and 2 Si"}, "along_the_path": {"before": {"eV_against_the_top_on_the_structures_mesh": -0.67, "parting_C3–C4_Å": 1.39, "bonded": "C to 1 Nb and 2 Si; C to 2 Nb (×2); C to 1 Nb and 1 Si; C to 1 Nb"}, "top": {"eV_against_the_top_on_the_structures_mesh": 0.0, "parting_C3–C4_Å": 1.85, "bonded": "C to 1 Nb and 2 Si; C to 2 Nb (×2); C to 2 Nb and 1 Si; C to 1 Nb and 1 Si"}, "after": {"eV_against_the_top_on_the_structures_mesh": -0.57, "parting_C3–C4_Å": 2.67, "bonded": "C to 1 Nb and 2 Si; C to 2 Nb (×2); C to 2 Nb and 1 Si; C to 1 Nb and 1 Si"}}, "at_the_top": {"bonds_to_the_slab_Å": {"C1–Si(s)": [1.89, 1.97], "C1–Nb(s)": [2.29], "C2–Nb(s)": [2.29, 2.43], "C3–Si(s)": [1.89], "C3–Nb(s)": [2.33, 2.58], "C4–Nb(s)": [2.15, 2.61], "C5–Si(s)": [1.84], "C5–Nb(s)": [2.29]}, "own_bonds_Å": {"C1–C2": 1.43, "C2–C3": 1.38, "C3–C4": 1.85, "C4–C5": 1.32}, "bader_charge_e": -4.01, "bader_charges_e": {"C1": -1.4, "C2": -0.38, "C3": -0.82, "C4": -0.43, "C5": -0.98}, "work_function_eV": {"clean": 4.98, "with_it": 5.01}, "d_band_centre_of_the_bonded_atoms_when_clean_eV": 0.61, "largest_move_of_a_slab_atom_Å": 1.11, "wavenumbers_cm-1": "414i 269 322 346 367 416 452 462 525 548 577 622 992 1365 1465", "structure_Å": "C1 0.00 0.00 0.28; C2 0.84 -1.15 0.32; C3 0.71 -2.53 0.32; C4 2.22 -3.55 0.60; C5 2.34 -4.82 0.95; Nb(s) -0.37 -1.22 -1.63; Si(s) 0.58 1.57 -0.61; Si(s) -1.97 0.08 0.21; Nb(s) 2.58 -2.19 -1.03; Si(s) -0.75 -3.65 -0.09; Nb(s) 3.96 -5.05 -0.65; Si(s) 1.55 -6.27 0.13"}}, "doubts": ["Some of these results are doubtful; see the notes after them."], "notes_on_the_results": {"doubts": ["CCC* moves an atom of the slab by 0.91 Å, so it doesn't simply lie on the face as that was cut.", "The top moves distant atoms of the slab by up to 0.47 Å, so its energy may include a change of the face itself."]}, "run_times": ["a search for a fragment's poses with the learned potential PET-MAD (92 atoms): 685 s on 16 vCPUs (AMD EPYC).", "a search for a step's saddles with the learned potential PET-MAD (92 atoms): 865 s on 16 vCPUs (Intel Xeon).", "rev-vdW-DF2 search for a saddle and its ends in our DFT code, with the learned potential PET-MAD choosing the steps (92 atoms): 714 s on 16 vCPUs (Intel Xeon).", "rev-vdW-DF2 relaxation of a slab in our DFT code (87 atoms): 33 s on 16 vCPUs (AMD EPYC).", "rev-vdW-DF2 single point on a slab in our DFT code, with a search for lower electronic states, 3 runs (87 to 92 atoms): 16 to 238 s each on 16 vCPUs (AMD EPYC).", "r²SCAN+rVV10 single point on a slab in our DFT code, with a search for lower electronic states, 2 runs (87 to 92 atoms): 126 to 140 s each on 16 vCPUs (AMD EPYC).", "optB88-vdW single point on a slab in our DFT code, with a search for lower electronic states, 2 runs (87 to 92 atoms): 36 to 110 s each on 16 vCPUs (AMD EPYC, Intel Xeon).", "RPBE single point on a slab in our DFT code, with a search for lower electronic states, 2 runs (87 to 92 atoms): 31 to 44 s each on 16 vCPUs (AMD EPYC, Intel Xeon).", "searches for saddles and their ends with a learned potential, and not DFT (92 atoms): 14 s on one shared H100.", "rev-vdW-DF2 force constants of an adsorbate by finite differences in our DFT code (92 atoms): 713 s on 16 vCPUs (Intel Xeon)."]}